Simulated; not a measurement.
{"film": "amorphous sp²-bonded BN", "guest": "Rh", "charge": "0", "method": "Plane-wave PAW DFT in our DFT code, at Γ, in fixed periodic cells with one added atom of the guest. Many starts were proposed by a learned potential, and r²SCAN found every structure here, with a cutoff of 330 eV, coarse grids and a held total spin. Energies are single points at those structures, with a free spin and the program's search for lower electronic states, in r²SCAN, r²SCAN+rVV10 and PBEsol at 570 eV, and in HSE06 and DD-PBE0 at 510 eV. (The cutoffs are smooth, and the program's warnings quote their upper ends, 10% higher.) Another method may prefer another site, spin or path than r²SCAN's. DD-PBE0 is PBE0 with 1/ε∞ of exact exchange, here 0.27. A full shell with a wide gap was tested for a magnetic state only in r²SCAN. There is no spin–orbit coupling, and no thermal or zero-point term. A cell's highest filled and lowest empty Kohn–Sham levels are given where they lie at the guest, shifted for its images, which can put them outside the gap.", "cells": "The film is modelled by 5 periodic cells, with no surface, which were chosen from 12 for a low energy and a wide gap. Each was built from chosen groups, with no dangling bond, by Wooten, Winer and Weaire's bond switching on our own rough springs, at a chosen 2.1 g/cm³, so its chemistry is assumed, and a deposited film has more defects. The learned potential PET-MAD-S 1.6 then relaxed each, with or without a brief anneal, and kept whichever of 20 or more local disturbances lowered it, and r²SCAN+rVV10 relaxed it to zero stress. This record uses 3 of them.", "check_against_measurements": "This film and charge haven't been checked. In the method's main check, which it missed, singly charged ions' barriers in SiO₂ and As₂Se₃ were about a quarter too low. Six looser comparisons were from 56% too low to 31% too high, and four disputed or doubtful measurements were missed by factors of 2 to 9.", "known_errors": "Cells' barriers scatter by a median 21% of their mean. A missed chain leaves a barrier too high, and a missed site too low. Searched twice as hard from another seed, 11 barriers under 2.8 eV moved by a mean of 7% (37% at worst). Higher ones are usually too high: 11 moved by a mean of 12% (39% at worst), mostly downwards. The RPA, at r²SCAN's structures, differed from 113 full shells' barriers by a mean of 4%, and VASP's r²SCAN from 14 barriers by 1%. In cells four times as large, 9 barriers at charge +1 moved by a mean of 1.4%, and 3 other saddles weren't found again. Real films have rarer and deeper traps, and other defects, than a few small cells do.", "film_alone": {"atoms_in_a_cell": {"B": 66, "N": 66}, "density_g_per_cm3": 2.14, "r²SCAN_permittivity_at_Γ_as_a_median_of_three_cells": {"static": 5.74, "optical": 3.69}, "gap_at_Γ_eV": {"r²SCAN": 2.53, "r²SCAN+rVV10": 2.5, "PBEsol": 1.99, "HSE06": 3.39, "DD-PBE0": 4.33}, "flaws_summed_over_these_cells": {"B with 4 bonds": 2}}, "definitions": "A cell's barrier is the highest top on the lowest chain of hops found that takes the guest from its lowest site to a site at least 10 Å away, and counts from the lowest site. The search, in r²SCAN, pulled the guest from the low sites in many directions, ran elastic bands between some of them, converged the saddles that mattered, and relaxed to both sides of each. The other methods were run only at the first site and r²SCAN's one or two highest tops, so they can miss their own highest. It's that atom's own barrier, with no field and no other defect. The charge is the whole cell's, and the barrier has no correction for its images. The film's strain energy is that of its atoms as they stand, with the guest taken away, over the untouched film. Its lasting change compares the last site with the first, each emptied and relaxed. Two of the film's atoms count as bonded up to 0.33 Å over their covalent radii's sum, unless both are Si, Ge, B or P and they share two or more N, O or C neighbours. A bond is listed as broken or made only if their distance also changes by over 0.5 Å, and a metal's contacts with metals, Si or Ge aren't listed.", "methods_spread_percent_of_r²SCAN's": 22, "methods_agree_on_the_cells'_order": true, "rates": {"about": "log₁₀ of the rate a second of such a move, from each method's mean barrier, with an assumed prefactor of 10¹³ a second, no field, and the film and the charge unchanged. An error of 0.2 eV is 1.5 powers of ten at 400 °C.", "100 °C": {"r²SCAN": -11.0, "r²SCAN+rVV10": -10.9, "PBEsol": -6.4, "HSE06": -11.6, "DD-PBE0": -11.7, "r²SCAN's_slowest_and_fastest_cells": [-21.4, -2.5]}, "400 °C": {"r²SCAN": -0.3, "r²SCAN+rVV10": -0.3, "PBEsol": 2.2, "HSE06": -0.6, "DD-PBE0": -0.7, "r²SCAN's_slowest_and_fastest_cells": [-6.1, 4.4]}}, "by_cell": {"cell 1": {"search": "9 paths that a learned potential proposed, 127 pulls (6 of them drawing together atoms of the film that had lost a bond) and 14 bands met 84 sites and 33 converged saddles, in 9,957 force calls, of which the last 4,257 gained little or nothing.", "r²SCAN": {"lowest_site": {"film's_bonds_changed": {"broken": {"B–N": 1}, "made": {"B–N": 2}}, "neighbours_Å": "B 1.94, N 2.11, N 2.72", "guest's_Bader_charge_e": 0.14, "cell's_moment_μB": 1.0, "guest's_Hirshfeld_moment_μB": 0.89, "lowest_empty_level": {"over_the_film's_valence_edge_eV": 1.18, "share_on_the_guest": 0.8}, "film's_strain_energy_eV": 1.22, "atoms_within_3.6_Å_of_the_guest_xyz": "B -0.21 -1.90 0.29; N 1.47 -0.79 -1.29; N -1.98 -0.09 1.86; B -1.04 -1.11 2.27; N 2.74 0.37 0.84; N -0.92 -2.33 1.44; B 2.80 -0.72 -0.30; N 0.47 -2.84 -0.55; B 1.47 0.00 -2.56; B 1.34 -2.23 -1.49; B -1.70 1.32 2.16; N -0.13 -0.80 3.33"}, "highest_top": {"distance_from_the_lowest_site_Å": 3.9, "film's_bonds_changed_since_then": {"broken": {"B–N": 2}, "made": {"B–N": 1}}, "neighbours_Å": "B 2.10, N 2.11, B 2.12, N 2.21, N 2.24", "guest's_Bader_charge_e": 0.21, "cell's_moment_μB": 1.0, "guest's_Hirshfeld_moment_μB": 0.76, "highest_filled_level": {"over_the_film's_valence_edge_eV": 0.94, "share_on_the_guest": 0.52}, "film's_strain_energy_eV": 1.28, "atoms_within_3.6_Å_of_the_guest_xyz": "B 0.01 -0.31 -2.08; N -1.03 -1.55 -1.00; B 1.29 -0.91 1.41; N 1.10 0.67 -1.79; N 1.66 0.51 1.41; B -2.33 -1.00 -1.04; N 0.22 -1.34 2.39; B 2.54 1.06 0.44; N -2.47 0.41 -1.52; B 2.42 0.05 -1.72; B -0.49 -2.90 -0.74; B 0.81 2.08 -2.11; N 0.30 -3.09 0.48; B -0.25 -2.58 1.81; N 2.31 -1.94 1.17; B -2.71 1.63 -0.76; N 3.23 0.30 -0.59; B 1.68 1.10 2.73; N -0.51 -0.37 -3.43; B -0.01 -0.44 3.54"}, "hops": [{"top_eV": 2.33, "neighbours_at_the_top_Å": "B 2.14, B 2.14, N 2.16, N 2.22, B 2.75", "next_site_eV": 1.54, "neighbours_there_Å": "B 2.11, B 2.13, N 2.17, N 2.26, B 2.74", "guest_moves_Å": 4.5, "film's_largest_move_Å": 1.2, "lesser_sites_passed": 2}, {"top_eV": 2.21, "neighbours_at_the_top_Å": "N 2.23, B 2.24, N 2.41", "next_site_eV": 1.38, "neighbours_there_Å": "B 2.08, B 2.10, N 2.25, N 2.26", "guest_moves_Å": 2.7, "film's_largest_move_Å": 0.2}, {"top_eV": 2.55, "neighbours_at_the_top_Å": "B 2.10, N 2.11, B 2.12, N 2.21, N 2.24", "next_site_eV": 1.6, "neighbours_there_Å": "B 2.10, N 2.17, B 2.21, N 2.22, B 2.35, B 2.35, N 2.36", "guest_moves_Å": 4.7, "film's_largest_move_Å": 0.2, "lesser_sites_passed": 5}, {"top_eV": 2.33, "neighbours_at_the_top_Å": "B 2.15, B 2.24, N 2.24, N 2.25, B 2.30, B 2.39", "next_site_eV": 0.34, "neighbours_there_Å": "N 2.05, B 2.06, N 2.24, B 2.27, N 2.66", "guest_moves_Å": 1.9, "film's_largest_move_Å": 1.1, "lesser_sites_passed": 3}, {"top_eV": 2.18, "neighbours_at_the_top_Å": "B 2.00, N 2.08, N 2.12, N 2.12, B 2.28, B 2.33", "next_site_eV": 1.23, "neighbours_there_Å": "N 2.05, N 2.12, B 2.16, B 2.25, N 2.32, B 2.43, N 2.59", "guest_moves_Å": 2.1, "film's_largest_move_Å": 0.7, "lesser_sites_passed": 1}, {"top_eV": 2.21, "neighbours_at_the_top_Å": "N 2.01, B 2.23, N 2.24, B 2.32", "next_site_eV": 2.04, "neighbours_there_Å": "N 2.07, B 2.13, B 2.16, B 2.40, N 2.52", "guest_moves_Å": 1.1, "film's_largest_move_Å": 1.2, "lesser_sites_passed": 1}], "film's_bonds_changed_at_the_end": {"broken": {"B–N": 2}, "made": {"B–N": 1}}, "lasting_change_in_the_film_eV": -0.12}}, "cell 2": {"search": "250 pulls and 17 bands met 71 sites and 18 converged saddles, in 9,308 force calls, of which the last 4,149 gained little or nothing.", "r²SCAN": {"lowest_site": {"film's_bonds_changed": {"broken": {"B–N": 1}, "made": {"B–N": 2}}, "neighbours_Å": "B 2.05, N 2.18, B 2.23, N 2.36, N 2.71", "guest's_Bader_charge_e": 0.21, "cell's_moment_μB": 1.0, "guest's_Hirshfeld_moment_μB": 0.77, "highest_filled_level": {"over_the_film's_valence_edge_eV": 0.22, "share_on_the_guest": 0.52}, "lowest_empty_level": {"over_the_film's_valence_edge_eV": 1.51, "share_on_the_guest": 0.62}, "film's_strain_energy_eV": -1.93, "atoms_within_3.6_Å_of_the_guest_xyz": "B -1.24 -0.81 -1.42; N -0.49 -2.00 -0.74; B 0.31 -2.17 0.43; N -0.27 2.30 0.44; N -0.33 -0.03 -2.42; B 1.27 2.25 0.30; N 2.04 1.32 1.19; B 0.93 -0.83 -2.68; B -0.37 0.34 2.93; B -1.10 2.47 1.63; B -0.31 1.45 -2.83; N 1.65 -2.75 0.51; N -2.66 -1.06 -1.57; B -1.15 3.09 -0.46; N -0.67 1.76 2.77; N -1.30 -0.77 2.99; N 1.02 0.07 3.20; B 1.70 1.26 2.65; B 3.29 0.57 0.78; B 0.06 -2.92 -1.81; N -2.37 2.38 -0.84; N -0.09 -2.88 1.93; N 2.25 -0.22 -2.64; B 2.82 -2.03 -0.05; N 3.30 -0.93 0.87; N 1.78 3.02 -0.75; N 0.98 2.02 -2.80"}, "highest_top": {"distance_from_the_lowest_site_Å": 5.6, "film's_bonds_changed_since_then": "none", "neighbours_Å": "B 2.10, N 2.15, B 2.31, N 2.52", "guest's_Bader_charge_e": 0.22, "cell's_moment_μB": 1.0, "guest's_Hirshfeld_moment_μB": 0.85, "highest_filled_level": {"over_the_film's_valence_edge_eV": 0.98, "share_on_the_guest": 0.65}, "lowest_empty_level": {"over_the_film's_valence_edge_eV": 1.94, "share_on_the_guest": 0.67}, "film's_strain_energy_eV": -1.65, "atoms_within_3.6_Å_of_the_guest_xyz": "B 2.06 -0.02 -0.44; N -1.37 1.65 0.18; B 1.36 1.84 0.22; N 2.02 -1.47 -0.26; N -1.27 -2.01 -0.82; N 2.45 0.96 0.63; B -0.71 -1.54 -2.17; B -2.61 0.90 0.07; B -0.73 2.24 1.44; N 2.04 0.34 -1.84; N -2.72 -0.44 0.69; B 1.26 -2.24 -1.20; N 0.64 2.60 1.26; N 0.73 -1.68 -2.41; B -0.50 -3.00 -0.07; B -2.56 -1.66 -0.12; N 1.50 2.54 -1.08; N 0.36 -1.80 2.64; B 1.61 -0.57 -2.83; B 1.90 1.71 -2.18; B -1.56 2.93 -0.64"}, "hops": [{"top_eV": 0.67, "neighbours_at_the_top_Å": "B 2.05, N 2.18, B 2.32, B 2.60", "next_site_eV": 0.45, "neighbours_there_Å": "B 2.12, N 2.19, N 2.47, N 2.72", "guest_moves_Å": 2.2, "film's_largest_move_Å": 0.4, "lesser_sites_passed": 1}, {"top_eV": 0.95, "top_is": "a site with next to no barrier beside it", "neighbours_at_the_top_Å": "B 2.14, N 2.17, N 2.32, N 2.50", "next_site_eV": 0.23, "neighbours_there_Å": "B 2.11, N 2.23, N 2.27, N 2.47, B 2.85", "guest_moves_Å": 4.0, "film's_largest_move_Å": 0.5, "lesser_sites_passed": 3}, {"top_eV": 1.15, "neighbours_at_the_top_Å": "B 2.10, N 2.15, B 2.31, N 2.52", "next_site_eV": 0.85, "neighbours_there_Å": "N 2.06, B 2.15, N 2.16, B 2.28, N 2.54, B 2.65", "guest_moves_Å": 1.8, "film's_largest_move_Å": 0.3}, {"top_eV": 1.08, "neighbours_at_the_top_Å": "N 2.06, B 2.26, N 2.27, B 2.30, N 2.40, B 2.49, B 2.84", "next_site_eV": 0.14, "neighbours_there_Å": "N 2.10, B 2.14, B 2.20, N 2.20", "guest_moves_Å": 1.1, "film's_largest_move_Å": 0.2, "lesser_sites_passed": 1}, {"top_eV": 1.12, "neighbours_at_the_top_Å": "N 2.14, N 2.15, B 2.23, B 2.24, B 2.35, B 2.36, N 2.37", "next_site_eV": 0.83, "neighbours_there_Å": "N 2.11, N 2.19, B 2.21, B 2.25, N 2.32", "guest_moves_Å": 2.7, "film's_largest_move_Å": 0.3, "lesser_sites_passed": 2}, {"top_eV": 1.02, "neighbours_at_the_top_Å": "N 2.07, N 2.10, B 2.25, N 2.70, B 2.81", "next_site_eV": 0.62, "neighbours_there_Å": "N 2.20, B 2.22, B 2.26, N 2.27, B 2.29, N 2.35", "guest_moves_Å": 1.3, "film's_largest_move_Å": 0.3}], "film's_bonds_changed_at_the_end": "none", "lasting_change_in_the_film_eV": 0.0}}, "cell 3": {"search": "4 paths that a learned potential proposed, 502 pulls (42 of them drawing together atoms of the film that had lost a bond) and 17 bands met 234 sites and 50 converged saddles, in 25,143 force calls, of which the last 4,168 gained little or nothing.", "r²SCAN": {"lowest_site": {"film's_bonds_changed": {"broken": {"B–N": 6}, "made": {"B–N": 7}}, "neighbours_Å": "B 1.97, N 2.28, N 2.39, B 2.45", "guest's_Bader_charge_e": 0.27, "cell's_moment_μB": 1.0, "guest's_Hirshfeld_moment_μB": 0.86, "lowest_empty_level": {"over_the_film's_valence_edge_eV": 0.94, "share_on_the_guest": 0.71}, "film's_strain_energy_eV": -1.02, "atoms_within_3.6_Å_of_the_guest_xyz": "B -0.81 -0.57 1.71; N -1.93 0.94 0.76; N 2.02 -0.94 -0.86; B -0.56 -2.35 -0.37; N -0.13 -1.99 -1.74; N -0.74 0.44 2.79; N 0.28 -2.81 0.75; B 1.36 -1.93 -1.83; B -2.89 -0.18 0.94; B -1.65 1.38 2.20; N -2.14 -1.28 1.82; B 1.13 -2.33 1.80; B -2.59 1.91 -0.12; B 2.66 -1.85 0.18; N 2.38 -1.69 1.57; N -2.49 1.75 -1.55; N -1.95 -2.80 -0.13"}, "highest_top": {"distance_from_the_lowest_site_Å": 6.6, "film's_bonds_changed_since_then": {"broken": {"B–N": 1}, "made": {"B–N": 2}}, "neighbours_Å": "B 2.02, B 2.21, N 2.25, N 2.26, B 2.26, B 2.68, B 2.86", "guest's_Bader_charge_e": 0.13, "cell's_moment_μB": 1.0, "guest's_Hirshfeld_moment_μB": 0.75, "lowest_empty_level": {"over_the_film's_valence_edge_eV": 1.32, "share_on_the_guest": 0.64}, "film's_strain_energy_eV": -2.73, "atoms_within_3.6_Å_of_the_guest_xyz": "B 0.73 -1.88 0.03; B -1.72 -1.27 0.57; N -1.26 1.80 -0.47; N -0.69 -2.15 -0.02; B 0.15 2.13 -0.76; B -1.76 1.75 0.88; B 2.34 -0.68 -1.10; N -1.64 -0.94 2.00; N -1.73 -0.05 -2.15; N 1.56 -1.87 1.36; N 1.63 -1.97 -1.14; N 1.14 2.57 0.28; B 0.63 2.22 1.68; B -1.99 1.27 -1.63; B 0.93 0.80 -2.67; N 0.50 2.11 -2.19; N -2.93 -0.93 -0.20; B -2.41 -1.22 -1.59; N -0.84 2.45 1.82; N 2.23 0.24 -2.24; B 0.98 -1.61 2.69; N 3.30 -0.54 -0.04; N -2.95 1.04 1.32; B -2.38 0.21 2.41; B -1.31 -3.08 -1.14"}, "hops": [{"top_eV": 1.11, "top_is": "the highest point of a pull or a band, as no saddle converged", "neighbours_at_the_top_Å": "B 2.12, N 2.16, B 2.16, N 2.55", "next_site_eV": 0.31, "neighbours_there_Å": "B 2.01, N 2.09, B 2.32, B 2.41, N 2.58", "guest_moves_Å": 1.1, "film's_largest_move_Å": 1.2}, {"top_eV": 1.28, "neighbours_at_the_top_Å": "B 2.12, N 2.21, N 2.27, B 2.34, N 2.51, B 2.57, N 2.58, B 2.61", "next_site_eV": 0.86, "neighbours_there_Å": "N 2.10, B 2.20, B 2.21, N 2.22, B 2.23, N 2.33", "guest_moves_Å": 2.9, "film's_largest_move_Å": 0.3, "lesser_sites_passed": 1}, {"top_eV": 1.24, "neighbours_at_the_top_Å": "N 2.17, N 2.20, B 2.20, N 2.29, B 2.38, N 2.55", "next_site_eV": 0.97, "neighbours_there_Å": "N 2.21, N 2.21, B 2.23, B 2.25, N 2.28, B 2.33, B 2.43", "guest_moves_Å": 1.2, "film's_largest_move_Å": 0.3}, {"top_eV": 1.29, "neighbours_at_the_top_Å": "B 2.13, B 2.23, N 2.26, B 2.28, B 2.29, N 2.42", "next_site_eV": 0.57, "neighbours_there_Å": "B 2.01, N 2.20, N 2.31, N 2.33, B 2.47, B 2.55", "guest_moves_Å": 1.2, "film's_largest_move_Å": 0.5}, {"top_eV": 1.66, "neighbours_at_the_top_Å": "B 2.02, B 2.21, N 2.25, N 2.26, B 2.26, B 2.68, B 2.86", "next_site_eV": 0.77, "neighbours_there_Å": "B 2.05, N 2.12, B 2.18, N 2.21, N 2.22, B 2.25, B 2.41, B 2.53", "guest_moves_Å": 1.7, "film's_largest_move_Å": 0.8}, {"top_eV": 1.34, "neighbours_at_the_top_Å": "B 2.13, N 2.15, N 2.16, N 2.22, B 2.26, N 2.39", "next_site_eV": 0.26, "neighbours_there_Å": "N 2.08, N 2.20, N 2.24, B 2.26, B 2.27, B 2.30", "guest_moves_Å": 4.2, "film's_largest_move_Å": 0.2, "lesser_sites_passed": 2}], "film's_bonds_changed_at_the_end": {"broken": {"B–N": 1}, "made": {"B–N": 2}}, "lasting_change_in_the_film_eV": -1.05}}}, "doubts": ["Some of these results are doubtful; see the notes after them."], "notes_on_the_results": {"doubts": ["At the lowest site in cell 1, the guest binds to or undoes a flaw of the cell's own (B with 4 bonds), which may hold some of the charge, and may be rarer in a real film."]}, "run_times": ["further relaxations at one charge, in r²SCAN at the searches' cutoff, in our DFT code, 3 runs (133 atoms): 126 to 192 s each on one H100.", "a stretch of the search for hops, in r²SCAN at the searches' cutoff, in our DFT code, 6 runs (133 atoms): 574 to 2,926 s each on one H100.", "searches for saddles and their ends with a learned potential, and not DFT, 4 runs (133 atoms): 500 to 767 s each on one shared H100.", "saddles from proposed paths, in r²SCAN at the searches' cutoff, in our DFT code, 2 runs (133 atoms): 197 to 389 s each on one H100.", "bands that could complete a lower chain, in r²SCAN at the searches' cutoff, in our DFT code, 4 runs (133 atoms): 62 to 120 s each on one H100.", "single points in r²SCAN, with the search for lower states, in our DFT code, 12 runs (132 to 133 atoms): 30 to 1,394 s each on 8 vCPUs (AMD EPYC 9755, Intel Xeon).", "single points in r²SCAN, then r²SCAN+rVV10, then PBEsol, with the search for lower states, in our DFT code, 7 runs (133 atoms): 144 to 312 s each on 8 vCPUs (AMD EPYC 9755, Intel Xeon).", "single points in HSE06, then DD-PBE0, with the search for lower states, in our DFT code, 7 runs (133 atoms): 22 to 30 s each on one H100.", "relaxations of the film with the guest taken out, in r²SCAN at the searches' cutoff, in our DFT code, 3 runs (132 atoms): 205 to 266 s each on 4 vCPUs (AMD EPYC 9755)."]}